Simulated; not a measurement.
{"series": "A free film of a compound in the phase polar orthorhombic (Pca2₁) with (101) faces, 8 layers of cations thick, in a 1×2 cell, at its crystal's own lattice, with 1 × (O²⁻ added on the polarisation's positive face and O²⁻ taken off on its negative one) in the cell", "what_changes": "the compound", "about": "These values are gathered from the members' own records, and the series may have further members that aren't given here. A pair of members is compared in the methods that have both. The methods disagree on it if two put it in opposite orders, each by more than any stated margin, and it's otherwise too close to tell if one is within that margin. Signs are counted likewise. A percentage is null where the mean size is within the margin. Agreement between methods doesn't show that they're right.", "quantities": [{"quantity": "the mean surface energy of its two faces, in J/m²", "methods_and_checks": ["Single points, in VASP unless another code is named, on r²SCAN+rVV10 structures that the learned potential PET-MAD searched, at 0 K with static nuclei. One-shot HSE06 is HSE06's energy and levels on r²SCAN+rVV10's orbitals, without self-consistency. It hasn't been checked against measurements. A search with twice the effort, from another seed, found a lower form, by over 0.02 J/m², in 3 of 34 films with an ending or moved ions that keep their phase. The largest gain was 0.09 J/m², or 8% of their mean surface energy. The records give the forms so found, but a film with no such start may have missed as much."], "members": [{"member": "HfO2", "note": "The bare film that its change counts from is only metastable, 0.27 J/m² over one that has left the phase, in r²SCAN+rVV10.", "r²SCAN+rVV10": 2.168, "r²SCAN": 1.905, "PBEsol": 1.781, "LDA": 2.028, "one-shot HSE06": 1.756}, {"member": "ZrO2", "note": "The bare film that its change counts from is only metastable, 0.24 J/m² over one that has left the phase, in r²SCAN+rVV10.", "r²SCAN+rVV10": 1.955, "r²SCAN": 1.719, "PBEsol": 1.618, "LDA": 1.864, "one-shot HSE06": 1.62}, {"member": "Hf0.5Zr0.5O2", "note": "The bare film that its change counts from is only metastable, 0.21 J/m² over one that has left the phase, in r²SCAN+rVV10.", "r²SCAN+rVV10": 2.062, "r²SCAN": 1.811, "PBEsol": 1.699, "LDA": 1.946, "one-shot HSE06": 1.685}], "agreement": {"margin": 0.02, "all methods": {"on_each_member's_sign": {"agree": 3, "disagree": 0}, "on_each_pair's_order": {"agree": 3, "disagree": 0}}, "r²SCAN against r²SCAN+rVV10": {"on_each_member's_sign": {"agree": 3, "disagree": 0}, "on_each_pair's_order": {"agree": 3, "disagree": 0}, "mean_difference": -0.25, "mean_absolute_difference_as_percent_of_the_mean_size": 12.1, "mean_absolute_difference_in_changes_between_members_as_percent_of_their_mean_size": 12.7}, "PBEsol against r²SCAN+rVV10": {"on_each_member's_sign": {"agree": 3, "disagree": 0}, "on_each_pair's_order": {"agree": 3, "disagree": 0}, "mean_difference": -0.362, "mean_absolute_difference_as_percent_of_the_mean_size": 17.6, "mean_absolute_difference_in_changes_between_members_as_percent_of_their_mean_size": 23.5}, "LDA against r²SCAN+rVV10": {"on_each_member's_sign": {"agree": 3, "disagree": 0}, "on_each_pair's_order": {"agree": 3, "disagree": 0}, "mean_difference": -0.116, "mean_absolute_difference_as_percent_of_the_mean_size": 5.6, "mean_absolute_difference_in_changes_between_members_as_percent_of_their_mean_size": 23.0}, "one-shot HSE06 against r²SCAN+rVV10": {"on_each_member's_sign": {"agree": 3, "disagree": 0}, "on_each_pair's_order": {"agree": 3, "disagree": 0}, "mean_difference": -0.375, "mean_absolute_difference_as_percent_of_the_mean_size": 18.2, "mean_absolute_difference_in_changes_between_members_as_percent_of_their_mean_size": 36.2}}}, {"quantity": "the film's energy over the compound's usual crystal, in meV per cation", "methods_and_checks": ["Single points, in VASP unless another code is named, on r²SCAN+rVV10 structures that the learned potential PET-MAD searched, at 0 K with static nuclei. One-shot HSE06 is HSE06's energy and levels on r²SCAN+rVV10's orbitals, without self-consistency. It hasn't been checked against measurements. A search with twice the effort, from another seed, found a lower form, by over 0.02 J/m², in 3 of 34 films with an ending or moved ions that keep their phase. The largest gain was 0.09 J/m², or 8% of their mean surface energy. The records give the forms so found, but a film with no such start may have missed as much."], "members": [{"member": "HfO2", "note": "The bare film that its change counts from is only metastable, 0.27 J/m² over one that has left the phase, in r²SCAN+rVV10.", "r²SCAN+rVV10": 660.5, "r²SCAN": 602.5, "PBEsol": 565.6, "LDA": 624.5, "one-shot HSE06": 570.5}, {"member": "ZrO2", "note": "The bare film that its change counts from is only metastable, 0.24 J/m² over one that has left the phase, in r²SCAN+rVV10.", "r²SCAN+rVV10": 600.3, "r²SCAN": 547.4, "PBEsol": 520.3, "LDA": 579.3, "one-shot HSE06": 531.1}, {"member": "Hf0.5Zr0.5O2", "note": "The bare film that its change counts from is only metastable, 0.21 J/m² over one that has left the phase, in r²SCAN+rVV10.", "r²SCAN+rVV10": 630.7, "r²SCAN": 574.6, "PBEsol": 543.1, "LDA": 602.0, "one-shot HSE06": 549.9}], "agreement": {"margin": 3.0, "all methods": {"on_each_member's_sign": {"agree": 3, "disagree": 0}, "on_each_pair's_order": {"agree": 3, "disagree": 0}}, "r²SCAN against r²SCAN+rVV10": {"on_each_member's_sign": {"agree": 3, "disagree": 0}, "on_each_pair's_order": {"agree": 3, "disagree": 0}, "mean_difference": -55.7, "mean_absolute_difference_as_percent_of_the_mean_size": 8.8, "mean_absolute_difference_in_changes_between_members_as_percent_of_their_mean_size": 8.5}, "PBEsol against r²SCAN+rVV10": {"on_each_member's_sign": {"agree": 3, "disagree": 0}, "on_each_pair's_order": {"agree": 3, "disagree": 0}, "mean_difference": -87.5, "mean_absolute_difference_as_percent_of_the_mean_size": 13.9, "mean_absolute_difference_in_changes_between_members_as_percent_of_their_mean_size": 24.8}, "LDA against r²SCAN+rVV10": {"on_each_member's_sign": {"agree": 3, "disagree": 0}, "on_each_pair's_order": {"agree": 3, "disagree": 0}, "mean_difference": -28.6, "mean_absolute_difference_as_percent_of_the_mean_size": 4.5, "mean_absolute_difference_in_changes_between_members_as_percent_of_their_mean_size": 24.9}, "one-shot HSE06 against r²SCAN+rVV10": {"on_each_member's_sign": {"agree": 3, "disagree": 0}, "on_each_pair's_order": {"agree": 3, "disagree": 0}, "mean_difference": -80.0, "mean_absolute_difference_as_percent_of_the_mean_size": 12.7, "mean_absolute_difference_in_changes_between_members_as_percent_of_their_mean_size": 34.6}}}, {"quantity": "the film's gap, in eV", "methods_and_checks": ["Single points, in VASP unless another code is named, on r²SCAN+rVV10 structures that the learned potential PET-MAD searched, at 0 K with static nuclei. One-shot HSE06 is HSE06's energy and levels on r²SCAN+rVV10's orbitals, without self-consistency. The crystals' ionisation energies in HSE06, one-shot or self-consistent, against 9 from photoemission on oxides and GaN: 7% off on average (our mark is 10%), and 3 are too large in size; the changes between them are 71% off (mark 50%), and 24 of 27 go the right way. This missed our marks. A search with twice the effort, from another seed, found a lower form, by over 0.02 J/m², in 3 of 34 films with an ending or moved ions that keep their phase. The largest gain was 0.09 J/m², or 8% of their mean surface energy. The records give the forms so found, but a film with no such start may have missed as much. One-shot gaps are wider than self-consistent ones by 10% in TiO2, 32% in CeO2, and within 5% of them in our other compounds that had both."], "members": [{"member": "HfO2", "note": "The bare film that its change counts from is only metastable, 0.27 J/m² over one that has left the phase, in r²SCAN+rVV10.", "r²SCAN+rVV10": 4.12, "one-shot HSE06": 5.26}, {"member": "ZrO2", "note": "The bare film that its change counts from is only metastable, 0.24 J/m² over one that has left the phase, in r²SCAN+rVV10.", "r²SCAN+rVV10": 3.63, "one-shot HSE06": 4.82}, {"member": "Hf0.5Zr0.5O2", "note": "The bare film that its change counts from is only metastable, 0.21 J/m² over one that has left the phase, in r²SCAN+rVV10.", "r²SCAN+rVV10": 3.95, "one-shot HSE06": 5.15}], "agreement": {"margin": 0.05, "one-shot HSE06 against r²SCAN+rVV10": {"on_each_member's_sign": {"agree": 3, "disagree": 0}, "on_each_pair's_order": {"agree": 3, "disagree": 0}, "mean_difference": 1.18, "mean_absolute_difference_as_percent_of_the_mean_size": 30.2, "mean_absolute_difference_in_changes_between_members_as_percent_of_their_mean_size": 12.2}}}, {"quantity": "the crystal's ionisation energy through the film's faces, as their mean, in eV", "methods_and_checks": ["Single points, in VASP unless another code is named, on r²SCAN+rVV10 structures that the learned potential PET-MAD searched, at 0 K with static nuclei. One-shot HSE06 is HSE06's energy and levels on r²SCAN+rVV10's orbitals, without self-consistency. The crystals' ionisation energies in HSE06, one-shot or self-consistent, against 9 from photoemission on oxides and GaN: 7% off on average (our mark is 10%), and 3 are too large in size; the changes between them are 71% off (mark 50%), and 24 of 27 go the right way. This missed our marks. A search with twice the effort, from another seed, found a lower form, by over 0.02 J/m², in 3 of 34 films with an ending or moved ions that keep their phase. The largest gain was 0.09 J/m², or 8% of their mean surface energy. The records give the forms so found, but a film with no such start may have missed as much. One-shot gaps are wider than self-consistent ones by 10% in TiO2, 32% in CeO2, and within 5% of them in our other compounds that had both."], "members": [{"member": "HfO2", "note": "The bare film that its change counts from is only metastable, 0.27 J/m² over one that has left the phase, in r²SCAN+rVV10.", "r²SCAN+rVV10": 6.87, "one-shot HSE06": 7.62}, {"member": "ZrO2", "note": "The bare film that its change counts from is only metastable, 0.24 J/m² over one that has left the phase, in r²SCAN+rVV10.", "r²SCAN+rVV10": 6.56, "one-shot HSE06": 7.3}, {"member": "Hf0.5Zr0.5O2", "note": "The bare film that its change counts from is only metastable, 0.21 J/m² over one that has left the phase, in r²SCAN+rVV10.", "r²SCAN+rVV10": 6.74, "one-shot HSE06": 7.49}], "agreement": {"margin": 0.05, "one-shot HSE06 against r²SCAN+rVV10": {"on_each_member's_sign": {"agree": 3, "disagree": 0}, "on_each_pair's_order": {"agree": 3, "disagree": 0}, "mean_difference": 0.747, "mean_absolute_difference_as_percent_of_the_mean_size": 11.1, "mean_absolute_difference_in_changes_between_members_as_percent_of_their_mean_size": 3.2}}}, {"quantity": "the energy of the change from the bare film, in eV for each pair of charges", "methods_and_checks": ["Single points, in VASP unless another code is named, on r²SCAN+rVV10 structures that the learned potential PET-MAD searched, at 0 K with static nuclei. One-shot HSE06 is HSE06's energy and levels on r²SCAN+rVV10's orbitals, without self-consistency. It hasn't been checked against measurements. A search with twice the effort, from another seed, found a lower form, by over 0.02 J/m², in 3 of 34 films with an ending or moved ions that keep their phase. The largest gain was 0.09 J/m², or 8% of their mean surface energy. The records give the forms so found, but a film with no such start may have missed as much."], "members": [{"member": "HfO2", "note": "The bare film that its change counts from is only metastable, 0.27 J/m² over one that has left the phase, in r²SCAN+rVV10.", "r²SCAN+rVV10": -1.831, "r²SCAN": -1.759, "PBEsol": -1.719, "LDA": -1.618, "one-shot HSE06": -1.592}, {"member": "ZrO2", "note": "The bare film that its change counts from is only metastable, 0.24 J/m² over one that has left the phase, in r²SCAN+rVV10.", "r²SCAN+rVV10": -1.742, "r²SCAN": -1.683, "PBEsol": -1.537, "LDA": -1.473, "one-shot HSE06": -1.482}, {"member": "Hf0.5Zr0.5O2", "note": "The bare film that its change counts from is only metastable, 0.21 J/m² over one that has left the phase, in r²SCAN+rVV10.", "r²SCAN+rVV10": -1.335, "r²SCAN": -1.285, "PBEsol": -1.218, "LDA": -1.011, "one-shot HSE06": -1.086}], "agreement": {"margin": 0.03, "all methods": {"on_each_member's_sign": {"agree": 3, "disagree": 0}, "on_each_pair's_order": {"agree": 3, "disagree": 0}}, "r²SCAN against r²SCAN+rVV10": {"on_each_member's_sign": {"agree": 3, "disagree": 0}, "on_each_pair's_order": {"agree": 3, "disagree": 0}, "mean_difference": 0.0603, "mean_absolute_difference_as_percent_of_the_mean_size": 3.7, "mean_absolute_difference_in_changes_between_members_as_percent_of_their_mean_size": 4.4}, "PBEsol against r²SCAN+rVV10": {"on_each_member's_sign": {"agree": 3, "disagree": 0}, "on_each_pair's_order": {"agree": 3, "disagree": 0}, "mean_difference": 0.145, "mean_absolute_difference_as_percent_of_the_mean_size": 8.8, "mean_absolute_difference_in_changes_between_members_as_percent_of_their_mean_size": 18.8}, "LDA against r²SCAN+rVV10": {"on_each_member's_sign": {"agree": 3, "disagree": 0}, "on_each_pair's_order": {"agree": 3, "disagree": 0}, "mean_difference": 0.269, "mean_absolute_difference_as_percent_of_the_mean_size": 16.4, "mean_absolute_difference_in_changes_between_members_as_percent_of_their_mean_size": 22.4}, "one-shot HSE06 against r²SCAN+rVV10": {"on_each_member's_sign": {"agree": 3, "disagree": 0}, "on_each_pair's_order": {"agree": 3, "disagree": 0}, "mean_difference": 0.249, "mean_absolute_difference_as_percent_of_the_mean_size": 15.2, "mean_absolute_difference_in_changes_between_members_as_percent_of_their_mean_size": 4.2}}}, {"quantity": "the mean surface stress, in N/m", "methods_and_checks": ["Single points, in VASP unless another code is named, on r²SCAN+rVV10 structures that the learned potential PET-MAD searched, at 0 K with static nuclei. One-shot HSE06 is HSE06's energy and levels on r²SCAN+rVV10's orbitals, without self-consistency. It hasn't been checked against measurements. A search with twice the effort, from another seed, found a lower form, by over 0.02 J/m², in 3 of 34 films with an ending or moved ions that keep their phase. The largest gain was 0.09 J/m², or 8% of their mean surface energy. The records give the forms so found, but a film with no such start may have missed as much."], "members": [{"member": "HfO2", "note": "The bare film that its change counts from is only metastable, 0.27 J/m² over one that has left the phase, in r²SCAN+rVV10.", "r²SCAN+rVV10": 1.29}, {"member": "ZrO2", "note": "The bare film that its change counts from is only metastable, 0.24 J/m² over one that has left the phase, in r²SCAN+rVV10.", "r²SCAN+rVV10": 1.78}, {"member": "Hf0.5Zr0.5O2", "note": "The bare film that its change counts from is only metastable, 0.21 J/m² over one that has left the phase, in r²SCAN+rVV10.", "r²SCAN+rVV10": 1.33}]}, {"quantity": "the vacuum's level beside the polarisation's negative face, over that beside its positive one, in eV", "methods_and_checks": ["Single points, in VASP unless another code is named, on r²SCAN+rVV10 structures that the learned potential PET-MAD searched, at 0 K with static nuclei. One-shot HSE06 is HSE06's energy and levels on r²SCAN+rVV10's orbitals, without self-consistency. It hasn't been checked against measurements. A search with twice the effort, from another seed, found a lower form, by over 0.02 J/m², in 3 of 34 films with an ending or moved ions that keep their phase. The largest gain was 0.09 J/m², or 8% of their mean surface energy. The records give the forms so found, but a film with no such start may have missed as much."], "members": [{"member": "HfO2", "note": "The bare film that its change counts from is only metastable, 0.27 J/m² over one that has left the phase, in r²SCAN+rVV10.", "r²SCAN+rVV10": -0.63, "r²SCAN": -0.63, "PBEsol": -0.57, "LDA": -0.55}, {"member": "ZrO2", "note": "The bare film that its change counts from is only metastable, 0.24 J/m² over one that has left the phase, in r²SCAN+rVV10.", "r²SCAN+rVV10": -0.23, "r²SCAN": -0.23, "PBEsol": -0.2, "LDA": -0.19}, {"member": "Hf0.5Zr0.5O2", "note": "The bare film that its change counts from is only metastable, 0.21 J/m² over one that has left the phase, in r²SCAN+rVV10.", "r²SCAN+rVV10": -0.69, "r²SCAN": -0.69, "PBEsol": -0.62, "LDA": -0.61}], "agreement": {"margin": 0.05, "all methods": {"on_each_member's_sign": {"agree": 3, "disagree": 0}, "on_each_pair's_order": {"agree": 2, "disagree": 0, "too_close_to_tell": 1}}, "r²SCAN against r²SCAN+rVV10": {"on_each_member's_sign": {"agree": 3, "disagree": 0}, "on_each_pair's_order": {"agree": 3, "disagree": 0}, "mean_difference": 0.0, "mean_absolute_difference_as_percent_of_the_mean_size": 0.0, "mean_absolute_difference_in_changes_between_members_as_percent_of_their_mean_size": 0.0}, "PBEsol against r²SCAN+rVV10": {"on_each_member's_sign": {"agree": 3, "disagree": 0}, "on_each_pair's_order": {"agree": 2, "disagree": 0, "too_close_to_tell": 1}, "mean_difference": 0.0533, "mean_absolute_difference_as_percent_of_the_mean_size": 10.3, "mean_absolute_difference_in_changes_between_members_as_percent_of_their_mean_size": 8.7}, "LDA against r²SCAN+rVV10": {"on_each_member's_sign": {"agree": 3, "disagree": 0}, "on_each_pair's_order": {"agree": 3, "disagree": 0}, "mean_difference": 0.0667, "mean_absolute_difference_as_percent_of_the_mean_size": 12.9, "mean_absolute_difference_in_changes_between_members_as_percent_of_their_mean_size": 8.7}}}, {"quantity": "the polar shift in the film's middle, as a percentage of the crystal's", "methods_and_checks": ["Single points, in VASP unless another code is named, on r²SCAN+rVV10 structures that the learned potential PET-MAD searched, at 0 K with static nuclei. One-shot HSE06 is HSE06's energy and levels on r²SCAN+rVV10's orbitals, without self-consistency. It hasn't been checked against measurements. A search with twice the effort, from another seed, found a lower form, by over 0.02 J/m², in 3 of 34 films with an ending or moved ions that keep their phase. The largest gain was 0.09 J/m², or 8% of their mean surface energy. The records give the forms so found, but a film with no such start may have missed as much."], "members": [{"member": "HfO2", "note": "The bare film that its change counts from is only metastable, 0.27 J/m² over one that has left the phase, in r²SCAN+rVV10.", "r²SCAN+rVV10": 106.0}, {"member": "ZrO2", "note": "The bare film that its change counts from is only metastable, 0.24 J/m² over one that has left the phase, in r²SCAN+rVV10.", "r²SCAN+rVV10": 111.0}, {"member": "Hf0.5Zr0.5O2", "note": "The bare film that its change counts from is only metastable, 0.21 J/m² over one that has left the phase, in r²SCAN+rVV10.", "r²SCAN+rVV10": 108.0}]}]}